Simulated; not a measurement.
{"formula": "Cu2AuPS4", "space_group": "I-42m", "property": "Pockels effect", "method": {"name": "r²SCAN perturbation theory for χ⁽²⁾, the Raman tensors, the Born charges and the vibrations at Γ, in a clamped cell at 0 K and at low optical frequency", "program": "The DFT code, with our own scripts for combining those by Veithen, Gonze and Ghosez's formula", "known_error": "In our tests of χ⁽²⁾, from which the electrons' part follows, on CdTe, ZnGeP₂, GaAs and ZnO, whose gaps in r²SCAN are under 1.5 eV, the largest entries were 1.2, 1.2, 1.35 and 3.2 times those measured with infrared light (ZnO's by Zu et al., arXiv:2304.14532), and a smaller entry was far rougher."}, "notes": ["The electrons' response keeps r²SCAN's own gap, which is about 1.1 eV on its k-mesh, though a mesh can miss the band edges. The electrons' part of r doesn't rest on the vibrations, and is given for its own best directions.", "Copper's filled 3d levels lie too high in r²SCAN, which often makes the gap far too narrow, so the electrons' response may be several times too large.", "The values leave out spin–orbit coupling.", "The remaining notes are on the crystal's structure and ground state.", "r²SCAN puts Cu's and Ag's filled d levels too high, so such a compound's gap is typically 0.6 to 1.1 eV too narrow, and can close."], "structure": {"cell": {"a": 5.42, "c": 9.953}, "sites": [["Cu", "4d", 0, 0.5, 0.25], ["Au", "2a", 0, 0, 0], ["P", "2b", 0, 0, 0.5], ["S", "8i", 0.2173, 0.2173, 0.3738]], "relaxed_in": "r²SCAN", "starting_structure": "a calculated one from the Alexandria database"}, "values": {"largest_r_pm_per_V": null, "largest_n3r_pm_per_V": null, "largest_n3r_over_the_permittivity_along_the_field_pm_per_V": null, "largest_electrons_part_pm_per_V": 1.65, "refractive_indices_for_light_polarised": {"across c": 3.165, "along c": 3.017}}, "ground_state": {"method": "r²SCAN", "program": "dft", "energy_above_hull_meV_per_atom": 59, "magnetic_order": "none"}, "notes_on_the_results": {"notes": ["No r is given. A polar vibration, at 6i cm⁻¹, is too near zero to tell whether the crystal would distort, since for such a vibration a real frequency under 20 cm⁻¹ can't be told from an imaginary one. That vibration's kinetic energy is 49% Au, 34% Cu and 16% S."]}, "run_times": {"this_property": ["r²SCAN DFPT Raman tensors and χ⁽²⁾ with their ground state (8 atoms, 5×5×5 k-mesh, 9×9×9 k-mesh for the density and further k-points of its own for the field's response): 5.3 min on 16 vCPUs (Intel Xeon).", "r²SCAN DFPT Γ-point phonons, permittivity and Born charges with their ground state (8 atoms, 144 k-points, further k-points of its own for the field's response): 64 s on 16 vCPUs (Intel Xeon).", "r²SCAN DFPT Γ-point phonons with their ground state (8 atoms, 600 k-points): 25 s on 16 vCPUs (AMD EPYC).", "Together these used 1.8 vCPU-hours."]}}